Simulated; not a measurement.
{"material": "R-3m MoB₂(10-14) on Fm-3m TaC(100)", "family": "joints between two conductors", "design": {"substrate": "TaC", "film": "MoB2", "fit": 1}, "method": "One abrupt interface between two stoichiometric slabs in vacuum, at 0 K, with the film strained to the substrate. Indices are on the axes of each space group's standard setting. Each crystal was relaxed beforehand in r²SCAN+rVV10 in VASP. The learned potential PET-MAD ranked its faces and endings, and with D3 chose the arrangement, and but for magnetic metals and some other magnets set the film's thinning and inner displacements and each slab's far face, which DFT holds as they are. r²SCAN+rVV10 in our DFT code (PAW, 480 eV, dipole correction) relaxed up to 6 Å on each side of the interface, and the same atoms of each slab alone, for up to three pairs of endings. The values are those of the pair with the highest work of separation less the cost of its two cuts, which is the potential's less what the bare slabs gain in DFT.", "check_against_measurements": {"summary": "The works were compared with published values for 30 pairs. The 6 pairs of solid elements, whose values rest on estimated surface energies, were 0.27 J/m² off (root mean square), but the 24 of a metal on a carbide, nitride or boride, mostly measured as liquid drops and then raised by 28% (the median by which the solid metals' calculated surface energies exceed their liquids' measured surface tensions), were 1.3 J/m² too high on average, and their differences hardly beat predicting none (1.15 against 1.26 J/m²). The work functions of 41 faces, nearly all of elements, were 0.31 eV off, and 0.11 eV too low on average. Works between other compounds, and the distance, are unchecked. About a fifth of the library was added after this comparison: most of its magnets, ordered alloys and semimetals, every crystal of over 24 atoms, and those with Pr, Nd or a noble gas.", "properties": {"work of separation": {"bar": "missed, with an error in a change of 1.18 J/m², against a bar of 0.45 and 1.44 for predicting no change", "least_change_taken_as_resolved": "1.45 J/m²"}, "contact potential": {"bar": "missed, with an error in a change of 0.41 eV, against a bar of 0.30 and 0.82 for predicting no change", "least_change_taken_as_resolved": "0.45 eV"}}}, "warnings": ["Nothing tests how far the two crystals would react in time, or whether this interface could be grown. Other faces, endings or oxygen contents can give very different values."], "substrate": {"formula": "TaC", "space_group": "Fm-3m", "lattice_lengths_A": [4.455, 4.455, 4.455], "face": "(100)", "cells_in_the_ending": 1, "outer_planes_before_relaxing": "TaC, TaC at 2.2 Å", "on_the_relaxed_bare_face": "each element's outermost atom lies at a depth of 0.0 Å for C and 0.2 Å for Ta", "bare_work_function_eV": 3.61}, "film": {"formula": "MoB2", "space_group": "R-3m", "lattice_lengths_A": [3.009, 3.009, 20.905], "face": "(10-14)", "cells_in_the_ending": 1, "outer_planes_before_relaxing": "MoB₂, MoB₂ at 1.0 Å, MoB₂ at 2.4 Å", "on_the_relaxed_bare_face": "each element's outermost atom lies at a depth of 0.0 Å for B and 0.1 Å for Mo", "note": "The lattice lengths are the unstrained crystal's, and the bare levels the strained film's.", "bare_work_function_eV": 4.7}, "fit": "2 cells of MoB₂(10-14) on 5 of TaC(100), with [1-210] along [011], in 49.6 Å² and 120 atoms; the film is strained by +4.7% and +1.1% in the plane and −1.0% along its normal", "values": {"work_of_separation_J_per_m2": 2.64, "shortest_distance_across_A": 2.22, "contact_potential_eV": 1.08}, "standard_errors": {}, "definitions": {"work_of_separation_J_per_m2": "The energy to part the interface into two relaxed slabs, with the film still strained.", "shortest_distance_across_A": "The shortest distance between an atom of the substrate and one of the film.", "contact_potential_eV": "The film's work function less the substrate's, on the bare faces that join."}, "search": ["the learned potential PET-MAD, with D3's dispersion, relaxed 32 placings, and has a work of separation of 2.60 J/m² for this one", "TaC ends, before relaxing and in one cell of its face, in TaC, TaC at 2.2 Å", "MoB₂ ends, before relaxing and in one cell of its face, in MoB₂, MoB₂ at 1.0 Å, MoB₂ at 2.4 Å"], "other_endings": [], "bonding": "shortest distance across 2.22 Å (Mo–C, the film's atom first); contacts within 1.17 times their covalent radii and 0.7 Å of both atoms' shortest: Mo–C 4.0 per nm² at 2.22 Å, B–Ta 8.1 per nm² at 2.40–2.54 Å, Mo–Ta 2.0 per nm² at 3.15 Å", "structure": {"cell_A": [[3.15, 0.0, 0.0], [0.0, 15.752, 0.0], [0.0, 0.0, 38.4]], "symbols": "Ta C Ta C Ta C Ta C Ta C Ta C Ta C Ta C Ta C Ta C Ta C Ta C Ta C Ta C Ta C Ta C Ta C Ta C Ta C Ta C Ta C Ta C Ta C Ta C Ta C Ta C Ta C Ta C Ta C Ta C B Mo B B Mo B B Mo B B Mo B B Mo B B Mo B B Mo B B Mo B B Mo B B Mo B B Mo B B Mo B B Mo B B Mo B B Mo B B Mo B B Mo B B Mo B B Mo B B Mo B", "substrate_atoms": 60, "positions_from_the_learned_potential_A": [[1.58, 1.58, 7.7], [0.0, 3.15, 7.48], [0.0, 15.75, 9.84], [1.58, 1.58, 9.76], [1.58, 1.58, 12.01], [3.15, -0.0, 12.01], [3.15, 15.73, 14.23], [1.57, 1.57, 14.19], [1.58, 1.61, 16.36], [0.0, 15.75, 16.44], [3.15, 0.13, 18.6], [1.58, 1.64, 18.58], [1.58, 4.73, 7.7], [0.0, 6.3, 7.48], [0.0, 3.15, 9.84], [1.58, 4.73, 9.76], [1.58, 4.73, 12.01], [3.15, 3.15, 12.01], [3.15, 3.15, 14.22], [1.57, 4.73, 14.19], [1.58, 4.68, 16.36], [0.0, 3.15, 16.48], [0.0, 3.17, 18.76], [1.58, 4.67, 18.6], [1.58, 7.88, 7.7], [0.0, 9.45, 7.48], [0.0, 6.3, 9.84], [1.58, 7.88, 9.76], [1.58, 7.88, 12.01], [3.15, 6.3, 12.01], [3.15, 6.31, 14.23], [1.57, 7.88, 14.26], [1.58, 7.88, 16.53], [0.0, 6.3, 16.43], [0.0, 6.18, 18.6], [1.58, 7.8, 18.73], [1.58, 11.03, 7.7], [0.0, 12.6, 7.48], [0.0, 9.45, 9.84], [1.58, 11.03, 9.76], [1.58, 11.03, 12.01], [3.15, 9.45, 12.01], [3.15, 9.46, 14.26], [1.58, 11.03, 14.25], [1.57, 11.04, 16.48], [0.0, 9.44, 16.53], [0.0, 9.47, 18.74], [1.58, 11.02, 18.77], [1.58, 14.18, 7.7], [0.0, 0.0, 7.48], [0.0, 12.6, 9.84], [1.58, 14.18, 9.76], [1.58, 14.18, 12.01], [3.15, 12.6, 12.01], [0.0, 12.59, 14.26], [1.58, 14.17, 14.27], [1.58, 14.16, 16.56], [0.0, 12.61, 16.54], [0.0, 12.57, 18.78], [1.58, 14.26, 18.76], [1.57, 1.64, 30.77], [3.15, 7.79, 30.87], [1.57, 6.1, 30.92], [3.15, 5.57, 30.41], [1.58, 3.88, 30.02], [3.15, 2.09, 30.15], [3.15, 0.66, 28.75], [1.57, 6.72, 28.69], [3.15, 4.89, 28.67], [1.57, 4.54, 27.87], [0.0, 2.7, 27.78], [1.58, 0.86, 27.71], [1.58, 7.37, 26.46], [3.15, 5.53, 26.4], [1.57, 3.69, 26.34], [3.15, 3.34, 25.53], [1.58, 1.5, 25.46], [3.15, 7.54, 25.42], [3.15, 6.19, 24.14], [1.57, 4.36, 24.06], [3.15, 2.5, 23.98], [1.57, 2.14, 23.18], [3.15, 8.22, 23.19], [1.57, 6.38, 23.1], [1.57, 5.04, 21.77], [3.15, 3.18, 21.78], [1.57, 1.32, 21.6], [3.15, 0.92, 20.9], [1.57, 7.21, 20.86], [3.15, 5.29, 20.91], [1.57, 9.52, 30.77], [3.15, 15.67, 30.87], [1.57, 13.98, 30.92], [3.15, 13.44, 30.41], [1.58, 11.76, 30.02], [3.15, 9.97, 30.15], [3.15, 8.54, 28.75], [1.57, 14.6, 28.69], [3.15, 12.77, 28.67], [1.57, 12.42, 27.87], [0.0, 10.57, 27.78], [1.58, 8.74, 27.71], [1.58, 15.24, 26.46], [3.15, 13.41, 26.4], [1.57, 11.57, 26.34], [3.15, 11.21, 25.58], [1.58, 9.37, 25.49], [3.15, 15.42, 25.42], [3.15, 14.06, 24.17], [1.57, 12.22, 24.14], [3.15, 10.38, 24.06], [1.57, 10.04, 23.27], [0.0, 0.3, 23.16], [1.57, 14.24, 23.16], [1.57, 12.85, 21.94], [3.15, 11.08, 21.88], [1.57, 9.32, 21.68], [3.15, 8.96, 21.03], [1.58, 14.81, 20.87], [3.15, 13.07, 21.09]], "relaxed_positions_A": [[1.58, 1.58, 7.7], [0.0, 3.15, 7.48], [0.0, 15.75, 9.84], [1.58, 1.58, 9.76], [1.58, 1.58, 12.01], [3.15, 0.0, 12.01], [3.15, 15.74, 14.25], [1.58, 1.57, 14.2], [1.58, 1.58, 16.41], [-0.0, 15.75, 16.43], [3.15, 0.11, 18.57], [1.58, 1.63, 18.59], [1.58, 4.73, 7.7], [0.0, 6.3, 7.48], [0.0, 3.15, 9.84], [1.58, 4.73, 9.76], [1.58, 4.73, 12.01], [3.15, 3.15, 12.01], [3.15, 3.15, 14.22], [1.58, 4.72, 14.2], [1.58, 4.71, 16.41], [-0.0, 3.15, 16.46], [0.0, 3.16, 18.68], [1.58, 4.67, 18.6], [1.58, 7.88, 7.7], [0.0, 9.45, 7.48], [0.0, 6.3, 9.84], [1.58, 7.88, 9.76], [1.58, 7.88, 12.01], [3.15, 6.3, 12.01], [3.15, 6.31, 14.24], [1.58, 7.88, 14.24], [1.58, 7.88, 16.5], [-0.0, 6.3, 16.43], [-0.0, 6.19, 18.57], [1.58, 7.79, 18.73], [1.58, 11.03, 7.7], [0.0, 12.6, 7.48], [0.0, 9.45, 9.84], [1.58, 11.03, 9.76], [1.58, 11.03, 12.01], [3.15, 9.45, 12.01], [3.15, 9.47, 14.29], [1.58, 11.03, 14.24], [1.58, 11.04, 16.48], [-0.0, 9.44, 16.53], [-0.0, 9.45, 18.71], [1.58, 11.03, 18.8], [1.58, 14.18, 7.7], [0.0, 0.0, 7.48], [0.0, 12.6, 9.84], [1.58, 14.18, 9.76], [1.58, 14.18, 12.01], [3.15, 12.6, 12.01], [0.0, 12.58, 14.28], [1.58, 14.17, 14.25], [1.58, 14.16, 16.52], [-0.0, 12.61, 16.54], [0.0, 12.59, 18.77], [1.58, 14.26, 18.77], [1.57, 1.69, 30.8], [3.15, 7.83, 30.89], [1.57, 6.14, 30.94], [3.15, 5.61, 30.43], [1.58, 3.92, 30.05], [3.15, 2.14, 30.17], [3.15, 0.7, 28.78], [1.58, 6.76, 28.71], [3.15, 4.94, 28.69], [1.57, 4.58, 27.9], [0.0, 2.74, 27.81], [1.58, 0.91, 27.74], [1.58, 7.41, 26.48], [3.15, 5.58, 26.42], [1.57, 3.74, 26.37], [3.15, 3.39, 25.57], [1.58, 1.55, 25.49], [3.15, 7.58, 25.46], [3.15, 6.24, 24.17], [1.58, 4.39, 24.09], [3.15, 2.55, 24.02], [1.58, 2.18, 23.22], [3.15, 8.26, 23.21], [1.58, 6.42, 23.15], [1.58, 5.08, 21.8], [3.15, 3.21, 21.83], [1.58, 1.38, 21.62], [3.15, 0.98, 20.91], [1.58, 7.21, 20.88], [3.15, 5.35, 20.97], [1.57, 9.56, 30.8], [3.15, 15.71, 30.89], [1.57, 14.02, 30.94], [3.15, 13.49, 30.43], [1.58, 11.8, 30.05], [3.15, 10.01, 30.17], [3.15, 8.58, 28.78], [1.58, 14.64, 28.71], [3.15, 12.81, 28.69], [1.57, 12.46, 27.9], [0.0, 10.62, 27.81], [1.58, 8.78, 27.74], [1.58, 15.29, 26.48], [3.15, 13.45, 26.42], [1.57, 11.61, 26.37], [3.15, 11.26, 25.59], [1.58, 9.42, 25.51], [3.15, 15.47, 25.44], [3.15, 14.11, 24.19], [1.58, 12.26, 24.14], [3.15, 10.42, 24.07], [1.58, 10.08, 23.28], [-0.0, 0.36, 23.2], [1.58, 14.3, 23.18], [1.58, 12.91, 21.93], [3.15, 11.11, 21.89], [1.58, 9.34, 21.69], [3.15, 8.95, 21.05], [1.58, 14.89, 20.89], [3.15, 13.13, 21.11]], "largest_force_eV_per_A": 0.05}, "run_times": ["structure search with the learned potential PET-MAD and D3 (120 atoms): 183 s on 16 vCPUs (AMD EPYC).", "r²SCAN+rVV10 relaxation of a slab in our DFT code, 3 runs (60 to 120 atoms): 95 to 813 s each on 16 vCPUs (Intel Xeon).", "r²SCAN+rVV10 single point of a slab in our DFT code, 3 runs (60 to 120 atoms): 26 to 166 s each on 16 vCPUs (AMD EPYC, Intel Xeon)."]}